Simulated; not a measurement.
{"formula": "KCdAu3(CN)6", "space_group": "P312", "property": "phonon spectrum", "method": {"name": "harmonic phonons by finite displacements in r²SCAN", "program": "The DFT code for the forces and phonopy 4.13 for the interpolation, with our own scripts for the force constants and sums", "known_error": "In our tests of r²SCAN on insulators without moments, the highest optical frequency at Γ, without any longitudinal shift, was typically 1.3% from the measured one (91 crystals) and the entropy at 298 K 1.2% (62), with nine in ten within about 6 and 4%, but one soft polar mode was 30% too low."}, "notes": ["The force constants are from frozen waves at 4 distinct wavevectors, on a superlattice that is at least 13 Å across.", "The LO–TO splitting is from Born charges and ε∞ found by perturbation theory with r²SCAN.", "The sums over the modes are given whether or not the crystal survives to each temperature, and leave out anharmonicity and thermal expansion.", "An instability between the calculated wavevectors could be missed, as could a weak one to a uniform strain.", "The Debye temperature is that of a Debye spectrum with the same mean frequency, and can lie far from the usual one, which rests on the sound waves.", "The dispersion's lines are in the reciprocal axes of the conventional cell, and run from Γ up to the wave that doubles the primitive cell. A point with * is interpolated, which is least sure for the lowest branches, and can make a real mode imaginary. At ζ = 0 the longitudinal modes have their shift for that direction.", "The values leave out spin–orbit coupling.", "The remaining notes are on the crystal's structure and ground state.", "The gap in r²SCAN is typically 20 to 30% too narrow, by our tests.", "With spin–orbit coupling a gap in r²SCAN is usually too narrow, so it needn't be nearer the real one than the gap without."], "values": {"has_imaginary_modes": false, "highest_frequency_cm-1": 2232, "optical_frequencies_at_gamma_cm-1": [35, 36, 36, 47, 47, 49, 61, 80, 80, 106, 106, 112, 119, 119, 141, 148, 148, 148, 179, 179, 185, 185, 195, 219, 324, 324, 332, 339, 339, 343, 430, 430, 436, 440, 440, 444, 453, 458, 458, 478, 478, 516, 2196, 2196, 2199, 2220, 2220, 2232], "frequencies_at_zone_boundary_cm-1": {"M": [18, 22, 34, 35, 39, 40, 46, 54, 69, 70, 79, 85, 97, 108, 115, 117, 126, 128, 132, 150, 157, 176, 179, 191, 198, 201, 221, 330, 332, 333, 333, 334, 335, 432, 436, 438, 438, 439, 442, 443, 456, 457, 491, 497, 500, 2195, 2197, 2200, 2222, 2223, 2225], "A": [22, 22, 35, 41, 41, 47, 49, 49, 62, 62, 76, 88, 117, 117, 119, 124, 124, 127, 142, 142, 147, 161, 161, 198, 198, 201, 225, 326, 326, 333, 333, 336, 338, 430, 430, 436, 436, 439, 443, 447, 447, 476, 495, 495, 498, 2194, 2194, 2213, 2222, 2222, 2231], "L": [24, 26, 31, 33, 36, 39, 42, 46, 59, 69, 78, 89, 94, 103, 117, 118, 123, 135, 138, 148, 159, 171, 182, 189, 195, 210, 212, 326, 330, 331, 333, 335, 340, 432, 436, 437, 439, 440, 443, 450, 457, 457, 480, 494, 508, 2197, 2198, 2200, 2222, 2224, 2224]}, "dispersion_cm-1": {"(ζ, 0, 0)": {"ζ = 0": [0, 0, 0, 35, 36, 36, 47, 47, 49, 61, 80, 80, 106, 106, 112, 119, 119, 141, 148, 148, 159, 179, 179, 185, 195, 205, 219, 324, 324, 332, 339, 339, 343, 430, 430, 436, 440, 440, 444, 453, 458, 459, 478, 478, 516, 2196, 2199, 2199, 2220, 2220, 2232], "ζ = 1/4*": [9, 24, 27, 32, 40, 41, 45, 47, 54, 69, 80, 82, 103, 107, 114, 114, 122, 137, 138, 149, 160, 177, 177, 188, 197, 210, 213, 326, 328, 333, 336, 337, 339, 431, 434, 436, 439, 440, 444, 447, 456, 458, 484, 486, 511, 2196, 2197, 2200, 2221, 2221, 2229], "ζ = 1/2": [18, 22, 34, 35, 39, 40, 46, 54, 69, 70, 79, 85, 97, 108, 115, 117, 126, 128, 132, 150, 157, 176, 179, 191, 198, 201, 221, 330, 332, 333, 333, 334, 335, 432, 436, 438, 438, 439, 442, 443, 456, 457, 491, 497, 500, 2195, 2197, 2200, 2222, 2223, 2225]}, "(ζ, ζ, 0)": {"ζ = 0": [0, 0, 0, 35, 36, 36, 47, 47, 49, 61, 80, 80, 106, 106, 112, 119, 119, 141, 148, 148, 159, 179, 179, 185, 195, 205, 219, 324, 324, 332, 339, 339, 343, 430, 430, 436, 440, 440, 444, 453, 458, 459, 478, 478, 516, 2196, 2199, 2199, 2220, 2220, 2232], "ζ = 1/3*": [27, 30, 33, 38, 39, 40, 45, 45, 69, 71, 83, 92, 92, 105, 116, 116, 121, 130, 139, 150, 153, 165, 182, 192, 200, 201, 224, 329, 330, 330, 335, 335, 337, 434, 436, 437, 438, 440, 442, 444, 445, 468, 492, 494, 500, 2195, 2195, 2202, 2222, 2223, 2224], "ζ = 1/2": [18, 22, 34, 35, 39, 40, 46, 54, 69, 70, 79, 85, 97, 108, 115, 117, 126, 128, 132, 150, 157, 176, 179, 191, 198, 201, 221, 330, 332, 333, 333, 334, 335, 432, 436, 438, 438, 439, 442, 443, 456, 457, 491, 497, 500, 2195, 2197, 2200, 2222, 2223, 2225]}, "(0, 0, ζ)": {"ζ = 0": [0, 0, 0, 35, 36, 36, 47, 47, 49, 62, 80, 80, 106, 106, 117, 119, 119, 141, 148, 148, 168, 179, 179, 185, 185, 195, 223, 324, 324, 332, 339, 339, 343, 430, 430, 438, 440, 440, 444, 458, 458, 458, 478, 478, 516, 2196, 2196, 2212, 2220, 2220, 2232], "ζ = 1/4*": [16, 20, 32, 32, 39, 43, 44, 48, 60, 70, 76, 77, 110, 113, 115, 116, 123, 136, 141, 148, 159, 170, 170, 192, 194, 198, 224, 325, 325, 334, 335, 336, 341, 430, 430, 438, 438, 439, 444, 449, 451, 465, 486, 490, 509, 2195, 2195, 2213, 2221, 2221, 2231], "ζ = 1/2": [22, 22, 35, 41, 41, 47, 49, 49, 62, 62, 76, 88, 117, 117, 119, 124, 124, 127, 142, 142, 147, 161, 161, 198, 198, 201, 225, 326, 326, 333, 333, 336, 338, 430, 430, 436, 436, 439, 443, 447, 447, 476, 495, 495, 498, 2194, 2194, 2213, 2222, 2222, 2231]}}, "density_of_states": {"bin_width_cm-1": 200, "percent_of_modes": [49, 16, 24, 0, 0, 0, 0, 0, 0, 0, 4, 7]}, "mean_frequency_cm-1": 463, "mean_frequency_by_element_cm-1": {"K": 117, "Cd": 111, "Au": 76, "C": 696, "N": 540}, "debye_temperature_of_the_mean_frequency_K": 888, "widest_gap_cm-1": 1678, "branch_groups": [{"branches": 27, "range_cm-1": [0, 227], "kinetic_energy_percent": {"N": 34, "Au": 31, "C": 12, "K": 11, "Cd": 11}}, {"branches": 6, "range_cm-1": [324, 343], "kinetic_energy_percent": {"C": 66, "N": 34}}, {"branches": 12, "range_cm-1": [430, 516], "kinetic_energy_percent": {"C": 61, "N": 34}}, {"branches": 3, "range_cm-1": [2194, 2213], "kinetic_energy_percent": {"C": 56, "N": 44}}, {"branches": 3, "range_cm-1": [2220, 2232], "kinetic_energy_percent": {"C": 57, "N": 43}}], "zero_point_energy_meV_per_atom": 86.1, "vibrational_free_energy_meV_per_atom": {"50 K": 85, "100 K": 80, "200 K": 62, "298 K": 36, "600 K": -79, "1000 K": -285}, "vibrational_entropy_J_per_K_mol_atoms": {"50 K": 5.7, "100 K": 12.1, "200 K": 21.9, "298 K": 29.1, "600 K": 43.5, "1000 K": 54.9}, "isochoric_heat_capacity_J_per_K_mol_atoms": {"50 K": 7.0, "100 K": 11.5, "200 K": 16.8, "298 K": 19.2, "600 K": 21.6, "1000 K": 23.1}, "isochoric_specific_heat_at_298_K_J_per_g_K": 0.363, "mean_on_site_force_constant_N_per_m": {"K": 37, "Cd": 106, "Au": 192, "C": 727, "N": 649}, "rms_displacement_along_one_axis_at_298_K_Å": {"K": 0.189, "Cd": 0.148, "Au": 0.176, "C": 0.176, "N": 0.189}, "rms_displacement_along_one_axis_at_0_K_Å": {"K": 0.069, "Cd": 0.045, "Au": 0.046, "C": 0.072, "N": 0.08}, "rms_displacement_by_axis_at_298_K_Å": {"K": {"c": 0.188, "perpendicular to c": 0.189}, "Cd": {"c": 0.108, "perpendicular to c": 0.165}, "Au": {"c": 0.136, "perpendicular to c": 0.194}, "C": {"c": 0.141, "perpendicular to c": 0.191}, "N": {"c": 0.15, "perpendicular to c": 0.206}}}, "structure": {"cell": {"a": 6.833, "c": 8.27}, "sites": [["K", "1a", 0, 0, 0], ["Cd", "1c", "1/3", "2/3", 0], ["Au", "3k", 0.8296, 0.1704, 0.5], ["C", "6l", 0.3366, 0.0257, 0.2921], ["N", "6l", 0.0633, 0.392, 0.1707]], "relaxed_in": "r²SCAN", "starting_structure": "a measured one from the Crystallography Open Database"}, "ground_state": {"method": "r²SCAN", "program": "dft", "energy_above_hull_meV_per_atom": 248, "magnetic_order": "none"}, "notes_on_the_results": {"notes": ["The optical frequencies at Γ are without the shift of the longitudinal modes, which takes none above the highest.", "The zone's boundary is listed only where a wave doubles the cell. The softest mode there has 51% of its kinetic energy on Au, 21% on Cd and 12% on N, and moves the atoms mostly perpendicular to c."]}, "run_times": {"this_property": ["r²SCAN single point (17 atoms, 96 k-points): 20 s on 4 vCPUs (AMD EPYC).", "r²SCAN single point, 82 runs: from 10 s (17 atoms, 96 k-points) to 80 s (34 atoms, 48 k-points) on 16 vCPUs, summing to 38 min.", "r²SCAN DFPT permittivity and Born charges with their ground state (17 atoms, 4×4×4 k-mesh, 180-point k-mesh for the density and further k-points of its own for the field's response): 68 s on 16 vCPUs (Intel Xeon).", "phonopy, phonon spectrum and thermal properties from given force constants (17 atoms): 8 s on 4 vCPUs (Intel Xeon).", "phonopy, phonon density of states from given force constants (17 atoms): 4 s on 4 vCPUs (Intel Xeon).", "phonopy, phonon dispersion from given force constants (17 atoms): 2 s on 4 vCPUs (Intel Xeon).", "Together these used 11 vCPU-hours."]}}